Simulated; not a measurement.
{"film": "amorphous MgAl₂O₄", "guest": "Ti", "charge": "+3", "method": "Plane-wave PAW DFT in our DFT code, at Γ, in fixed periodic cells with one added atom of the guest. Many starts were proposed by a learned potential, and r²SCAN found every structure here, with a cutoff of 330 eV, coarse grids and a held total spin. Energies are single points at those structures, with a free spin and the program's search for lower electronic states, in r²SCAN, r²SCAN+rVV10 and PBEsol at 570 eV, and in HSE06 and DD-PBE0 at 510 eV. (The cutoffs are smooth, and the program's warnings quote their upper ends, 10% higher.) Another method may prefer another site, spin or path than r²SCAN's. DD-PBE0 is PBE0 with 1/ε∞ of exact exchange, here 0.36. A full shell with a wide gap was tested for a magnetic state only in r²SCAN. There is no spin–orbit coupling, and no thermal or zero-point term. A cell's highest filled and lowest empty Kohn–Sham levels are given where they lie at the guest, shifted for its images, which can put them outside the gap.", "cells": "The film is modelled by 6 periodic cells, with no surface, which were chosen from 8 for a low energy and a wide gap. First the learned potential PET-MAD-S 1.6 quenched them from the melt at a median rate of about 60 K/ps, with springs to keep hot anions from pairing. r²SCAN, in an earlier build of our DFT code, then aged each by keeping whichever of over 100 local disturbances lowered it, and r²SCAN+rVV10 relaxed it to zero stress. This record uses 2 of them.", "check_against_measurements": "This film and charge haven't been checked. In the method's main check, which it missed, singly charged ions' barriers in SiO₂ and As₂Se₃ were about a quarter too low. Six looser comparisons were from 56% too low to 31% too high, and four disputed or doubtful measurements were missed by factors of 2 to 9.", "known_errors": "Cells' barriers scatter by a median 21% of their mean. A missed chain leaves a barrier too high, and a missed site too low. Searched twice as hard from another seed, 11 barriers under 2.8 eV moved by a mean of 7% (37% at worst). Higher ones are usually too high: 11 moved by a mean of 12% (39% at worst), mostly downwards. The RPA, at r²SCAN's structures, differed from 113 full shells' barriers by a mean of 4%, and VASP's r²SCAN from 14 barriers by 1%. In cells four times as large, 9 barriers at charge +1 moved by a mean of 1.4%, and 3 other saddles weren't found again. Real films have rarer and deeper traps, and other defects, than a few small cells do.", "film_alone": {"atoms_in_a_cell": {"Al": 30, "Mg": 15, "O": 60}, "density_g_per_cm3": 3.11, "r²SCAN_permittivity_at_Γ_as_a_median_of_three_cells": {"static": 8.49, "optical": 2.79}, "gap_at_Γ_eV": {"r²SCAN": 4.29, "r²SCAN+rVV10": 4.22, "PBEsol": 3.54, "HSE06": 5.33, "DD-PBE0": 7.17}}, "definitions": "A cell's barrier is the highest top on the lowest chain of hops found that takes the guest from its lowest site to a site at least 10 Å away, and counts from the lowest site. The search, in r²SCAN, pulled the guest from the low sites in many directions, ran elastic bands between some of them, converged the saddles that mattered, and relaxed to both sides of each. The other methods were run only at the first site and r²SCAN's one or two highest tops, so they can miss their own highest. It's that atom's own barrier, with no field and no other defect. The charge is the whole cell's, and the barrier has no correction for its images. The film's strain energy is that of its atoms as they stand, with the guest taken away, over the untouched film. Its lasting change compares the last site with the first, each emptied and relaxed. Two of the film's atoms count as bonded up to 0.33 Å over their covalent radii's sum, unless both are Si, Ge, B or P and they share two or more N, O or C neighbours. A bond is listed as broken or made only if their distance also changes by over 0.5 Å, and a metal's contacts with metals, Si or Ge aren't listed.", "this_charge's_mean_energy_over_the_stablest_at_mid-gap_eV": {"r²SCAN": 0.0, "HSE06": 0.0}, "mean_barrier_eV": {"r²SCAN": 3.46, "r²SCAN+rVV10": 3.44, "PBEsol": 3.29, "HSE06": 3.48, "DD-PBE0": 3.57}, "methods_spread_percent_of_r²SCAN's": 8, "methods_agree_on_the_cells'_order": false, "rates": {"about": "log₁₀ of the rate a second of such a move, from each method's mean barrier, with an assumed prefactor of 10¹³ a second, no field, and the film and the charge unchanged. An error of 0.2 eV is 1.5 powers of ten at 400 °C.", "100 °C": {"r²SCAN": -33.7, "r²SCAN+rVV10": -33.5, "PBEsol": -31.4, "HSE06": -34.0, "DD-PBE0": -35.2, "r²SCAN's_slowest_and_fastest_cells": [-34.9, -32.6]}, "400 °C": {"r²SCAN": -12.9, "r²SCAN+rVV10": -12.8, "PBEsol": -11.6, "HSE06": -13.1, "DD-PBE0": -13.7, "r²SCAN's_slowest_and_fastest_cells": [-13.5, -12.3]}}, "by_cell": {"cell 1": {"search": "10 paths that a learned potential proposed, 308 pulls and 14 bands met 205 sites and 51 converged saddles, in 15,933 force calls, of which the last 4,809 gained little or nothing.", "barrier_eV": {"r²SCAN": 3.55, "r²SCAN+rVV10": 3.51, "PBEsol": 3.25, "HSE06": 3.65, "DD-PBE0": 3.85}, "r²SCAN": {"lowest_site": {"film's_bonds_changed": {"broken": {"Mg–O": 5}, "made": {"Mg–O": 5}}, "neighbours_Å": "O 1.94, O 2.02, O 2.02, O 2.10, O 2.40, O 2.41", "guest's_Bader_charge_e": 1.99, "cell's_moment_μB": 1.0, "guest's_Hirshfeld_moment_μB": 0.88, "highest_filled_level": {"over_the_film's_valence_edge_eV": 1.57, "share_on_the_guest": 0.81}, "lowest_empty_level": {"over_the_film's_valence_edge_eV": 2.81, "share_on_the_guest": 0.68}, "film's_strain_energy_eV": 6.93, "atoms_within_3.6_Å_of_the_guest_xyz": "O 0.56 -0.38 -1.82; O -1.12 1.68 0.06; O 0.96 -0.07 1.78; O -0.81 -1.59 1.10; O -1.90 -0.71 -1.27; O 1.91 1.44 -0.21; Al 0.25 1.38 2.49; Al -2.43 1.07 -1.11; Al 0.57 -1.80 2.35; Al -0.84 -0.19 -2.93; Mg 2.20 0.72 -2.03; O 2.43 -1.87 -0.51; Mg 1.15 -2.29 -1.83; O -1.41 1.47 -2.56; O -1.53 0.97 2.77; O -3.31 0.46 0.40; Al -3.15 -1.31 0.07; O 0.75 2.90 1.72; Al 1.57 3.17 0.15; Mg -1.89 -1.02 2.84; Al 3.27 1.10 0.97"}, "highest_top": {"distance_from_the_lowest_site_Å": 6.3, "film's_bonds_changed_since_then": {"broken": {"Al–O": 2, "Mg–O": 7}, "made": {"Al–O": 2, "Mg–O": 7}}, "neighbours_Å": "O 1.86, O 1.95, O 1.98, O 2.31, O 2.41, O 2.54, O 2.68, Mg 2.81", "guest's_Bader_charge_e": 1.94, "cell's_moment_μB": 1.0, "guest's_Hirshfeld_moment_μB": 0.83, "highest_filled_level": {"over_the_film's_valence_edge_eV": 0.89, "share_on_the_guest": 0.75}, "lowest_empty_level": {"over_the_film's_valence_edge_eV": 2.67, "share_on_the_guest": 0.75}, "film's_strain_energy_eV": 9.14, "atoms_within_3.6_Å_of_the_guest_xyz": "O -0.26 0.91 -1.60; O 1.57 0.79 0.84; O -1.64 -1.10 -0.09; O -0.48 0.38 2.23; O 2.01 -0.66 -1.15; O 1.05 -1.90 1.33; O -2.03 1.61 0.66; Al 2.36 1.15 -0.76; Mg 1.11 -2.47 -0.78; Al -2.84 0.23 -0.07; Al 0.84 1.70 2.13; Al 0.90 -0.80 2.71; O 1.53 2.74 -0.63; Mg -1.75 0.31 -2.82; Al -0.50 2.65 -2.04; Al -2.04 -2.82 0.05; Al -2.32 0.51 2.55"}, "hops": [{"top_eV": 3.37, "neighbours_at_the_top_Å": "O 1.87, O 1.89, O 1.91, O 2.37, O 2.52, O 2.64, O 2.65", "next_site_eV": 1.92, "neighbours_there_Å": "O 2.02, O 2.05, O 2.10, O 2.12, O 2.16, O 2.22, O 2.81", "guest_moves_Å": 2.6, "film's_largest_move_Å": 3.3}, {"top_eV": 3.16, "neighbours_at_the_top_Å": "O 1.94, O 1.97, O 1.98, O 2.05, O 2.54", "next_site_eV": 1.61, "neighbours_there_Å": "O 1.93, O 2.03, O 2.10, O 2.14, O 2.20, O 2.28", "guest_moves_Å": 5.6, "film's_largest_move_Å": 2.0, "lesser_sites_passed": 5}, {"top_eV": 3.19, "neighbours_at_the_top_Å": "O 1.93, O 1.98, O 2.10, O 2.14, O 2.16, O 2.20", "next_site_eV": 1.26, "neighbours_there_Å": "O 1.93, O 2.00, O 2.04, O 2.04, O 2.35, O 2.52", "guest_moves_Å": 0.4, "film's_largest_move_Å": 3.8, "lesser_sites_passed": 2}, {"top_eV": 2.92, "top_is": "the highest point of a pull or a band, as no saddle converged", "neighbours_at_the_top_Å": "O 1.84, O 1.95, O 1.98, O 2.08, O 2.42, O 2.67, O 2.83", "next_site_eV": 0.88, "neighbours_there_Å": "O 1.93, O 2.11, O 2.12, O 2.12, O 2.13, O 2.20, O 2.37", "guest_moves_Å": 3.9, "film's_largest_move_Å": 3.0, "lesser_sites_passed": 10}, {"top_eV": 3.55, "neighbours_at_the_top_Å": "O 1.86, O 1.95, O 1.98, O 2.31, O 2.41, O 2.54, O 2.68, Mg 2.81", "next_site_eV": 2.11, "neighbours_there_Å": "O 1.93, O 2.07, O 2.11, O 2.16, O 2.21, O 2.28, O 2.37", "guest_moves_Å": 2.7, "film's_largest_move_Å": 2.9, "lesser_sites_passed": 4}, {"top_eV": 3.25, "neighbours_at_the_top_Å": "O 1.86, O 1.92, O 2.09, O 2.19, O 2.31, O 2.85", "next_site_eV": 1.24, "neighbours_there_Å": "O 1.90, O 2.02, O 2.13, O 2.15, O 2.23", "guest_moves_Å": 6.4, "film's_largest_move_Å": 2.1, "lesser_sites_passed": 6}], "film's_bonds_changed_at_the_end": {"broken": {"Al–O": 4, "Mg–O": 9}, "made": {"Al–O": 2, "Mg–O": 9}}, "lasting_change_in_the_film_eV": -2.26}}, "cell 2": {"search": "12 paths that a learned potential proposed, 596 pulls and 20 bands met 282 sites and 59 converged saddles, in 24,573 force calls, of which the last 5,012 gained little or nothing. It had gone on from a lower site that was found after it first ended.", "barrier_eV": {"r²SCAN": 3.38, "r²SCAN+rVV10": 3.37, "PBEsol": 3.34, "HSE06": 3.31, "DD-PBE0": 3.28}, "r²SCAN": {"lowest_site": {"film's_bonds_changed": {"broken": {"Al–O": 3, "Mg–O": 5}, "made": {"Al–O": 2, "Mg–O": 6}}, "neighbours_Å": "O 1.92, O 2.00, O 2.02, O 2.09, O 2.16", "guest's_Bader_charge_e": 1.95, "cell's_moment_μB": 1.0, "guest's_Hirshfeld_moment_μB": 0.83, "highest_filled_level": {"over_the_film's_valence_edge_eV": 1.2, "share_on_the_guest": 0.76}, "lowest_empty_level": {"over_the_film's_valence_edge_eV": 2.94, "share_on_the_guest": 0.64}, "film's_strain_energy_eV": 6.61, "atoms_within_3.6_Å_of_the_guest_xyz": "O -0.63 0.11 -1.81; O 1.51 0.87 0.97; O -1.82 -0.68 0.55; O 1.75 -1.05 -0.46; O -0.89 1.54 1.23; Al -2.53 1.13 0.54; Mg 0.69 2.70 0.80; Al -1.00 1.83 -2.04; Mg -0.70 -2.01 2.02; O 0.38 2.67 -1.23; O 0.33 -3.01 0.58; Al 3.09 0.22 0.41; Al 1.97 -2.24 0.96; Mg 1.28 0.20 2.86; O -0.69 -0.32 3.19; O -2.37 2.16 -0.94; Al 2.06 -1.73 -2.08; O 1.29 -1.87 2.54; Mg -1.06 -1.50 -2.93; O 0.53 -2.59 -2.30"}, "highest_top": {"distance_from_the_lowest_site_Å": 3.4, "film's_bonds_changed_since_then": {"broken": {"Al–O": 1, "Mg–O": 4}, "made": {"Al–O": 1, "Mg–O": 7}}, "neighbours_Å": "O 1.84, O 2.10, O 2.14, O 2.19, O 2.52, O 2.58, O 2.62", "guest's_Bader_charge_e": 1.98, "cell's_moment_μB": 1.0, "guest's_Hirshfeld_moment_μB": 0.9, "highest_filled_level": {"over_the_film's_valence_edge_eV": 0.96, "share_on_the_guest": 0.81}, "lowest_empty_level": {"over_the_film's_valence_edge_eV": 2.16, "share_on_the_guest": 0.78}, "film's_strain_energy_eV": 7.74, "atoms_within_3.6_Å_of_the_guest_xyz": "O -1.75 -0.38 -0.42; O 1.78 -0.61 0.91; O 0.38 -1.99 -0.69; O 0.82 0.62 -1.93; O 1.61 1.94 0.01; O -1.02 -1.22 2.03; O 0.01 1.26 2.30; Mg 2.54 0.27 -0.68; Al -2.48 1.41 -0.36; Al 1.54 -2.37 0.63; Al 1.39 2.05 1.68; Mg -1.63 -2.19 -1.31; Al -2.62 -1.02 1.28; O -1.53 2.71 0.40; O -1.85 1.67 -2.05; Al -0.37 -0.19 3.27; O -3.08 0.69 1.20; Al 1.08 -2.18 -2.35; Mg -0.12 2.34 -2.53; O 2.69 -1.23 -2.01"}, "hops": [{"top_eV": 3.38, "neighbours_at_the_top_Å": "O 1.84, O 2.10, O 2.14, O 2.19, O 2.52, O 2.58, O 2.62", "next_site_eV": 1.98, "neighbours_there_Å": "O 1.83, O 1.99, O 2.00, O 2.04, O 2.15", "guest_moves_Å": 5.9, "film's_largest_move_Å": 3.1, "lesser_sites_passed": 3}, {"top_eV": 2.24, "top_is": "the highest point of a pull or a band, as no saddle converged", "neighbours_at_the_top_Å": "O 1.86, O 1.95, O 1.95, O 2.04, O 2.43, O 2.76", "next_site_eV": 1.59, "neighbours_there_Å": "O 1.74, O 1.97, O 2.04, O 2.06", "guest_moves_Å": 1.5, "film's_largest_move_Å": 1.3, "lesser_sites_passed": 1}, {"top_eV": 2.48, "neighbours_at_the_top_Å": "O 1.80, O 1.88, O 1.96, O 2.19, O 2.58", "next_site_eV": 0.73, "neighbours_there_Å": "O 1.88, O 1.97, O 2.12, O 2.13, O 2.29, O 2.31", "guest_moves_Å": 2.0, "film's_largest_move_Å": 2.6}, {"top_eV": 2.93, "neighbours_at_the_top_Å": "O 1.82, O 1.85, O 2.01, O 2.40, O 2.59", "next_site_eV": 0.95, "neighbours_there_Å": "O 1.97, O 2.13, O 2.16, O 2.19, O 2.20, O 2.26", "guest_moves_Å": 2.9, "film's_largest_move_Å": 3.2, "lesser_sites_passed": 1}, {"top_eV": 2.37, "neighbours_at_the_top_Å": "O 1.92, O 1.98, O 2.12, O 2.12, O 2.31", "next_site_eV": 2.07, "neighbours_there_Å": "O 1.87, O 1.87, O 2.10, O 2.41", "guest_moves_Å": 1.7, "film's_largest_move_Å": 1.2, "lesser_sites_passed": 3}, {"top_eV": 2.5, "neighbours_at_the_top_Å": "O 1.81, O 1.87, O 2.06, O 2.78", "next_site_eV": 1.9, "neighbours_there_Å": "O 1.83, O 1.86, O 2.00, O 2.06", "guest_moves_Å": 1.5, "film's_largest_move_Å": 0.6}], "film's_bonds_changed_at_the_end": {"broken": {"Al–O": 6, "Mg–O": 8}, "made": {"Al–O": 4, "Mg–O": 7}}, "lasting_change_in_the_film_eV": 0.04}}}, "run_times": ["further relaxations at one charge, in r²SCAN at the searches' cutoff, in our DFT code, 2 runs (106 atoms): 132 to 136 s each on one H100.", "a stretch of the search for hops, in r²SCAN at the searches' cutoff, in our DFT code, 6 runs (106 atoms): 615 to 2,389 s each on one H100.", "searches for saddles and their ends with a learned potential, and not DFT, 6 runs (106 atoms): 361 to 683 s each on one shared H100.", "saddles from proposed paths, in r²SCAN at the searches' cutoff, in our DFT code, 3 runs (106 atoms): 237 to 354 s each on one H100.", "single points in r²SCAN, with the search for lower states, in our DFT code, 9 runs (105 to 106 atoms): 69 to 680 s each on 8 vCPUs (AMD EPYC 9755).", "single points in r²SCAN, then r²SCAN+rVV10, then PBEsol, with the search for lower states, in our DFT code, 5 runs (106 atoms): 140 to 327 s each on 8 vCPUs (AMD EPYC 9755).", "single points in HSE06, then DD-PBE0, with the search for lower states, in our DFT code, 5 runs (106 atoms): 27 to 40 s each on one H100.", "relaxations of the film with the guest taken out, in r²SCAN at the searches' cutoff, in our DFT code, 3 runs (105 atoms): 181 to 340 s each on 4 vCPUs (AMD EPYC 9755).", "bands that could complete a lower chain, in r²SCAN at the searches' cutoff, in our DFT code (106 atoms): 53 s on one H100."]}